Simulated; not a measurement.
{"formula": "NaTiVS3", "space_group": "Cmcm", "property": "magnetic ground state among collinear orders", "method": {"name": "r²SCAN", "program": "dft", "known_error": "On metals of V to Ni other than oxides and halides in our tests, it told rightly whether a magnet has a net moment or is an antiferromagnet in 82 of 96, made strong magnets' net moments 14% too large on average, and gave moments to 13 of 22 that have no magnetic order. Its competing phases and elements may have used any of our builds. Put on one zero, their energies agreed within 0.13 meV per atom in nine of ten, but about one magnetic run in fifty ended in another state."}, "notes": ["The moments are spins alone, and a site's is that within a sphere whose radius is about 0.4 of its atom's shortest bond.", "Plain r²SCAN's moments in the antiferromagnetic metals that we tested were about right where the measured ones are large, but 1 to 2 μB too high where those are about 2 μB or less. Plain r²SCAN also gives moments, small or large, to many metals that have no magnetic order.", "Without a U, r²SCAN can turn an insulating sulfide or selenide with moments into a metal, as r²SCAN did GaV₄S₈ in our tests, though most such metals had no gap in HSE06 either."], "caution": "Some of these results are doubtful; see the notes after them.", "values": {"magnetic_order": "antiferromagnetic", "kind_of_order_is_decided_in_this_method": true, "net_moment_μB_per_formula_unit": 0.0, "site_moments_μB": {"Ti": [0.24, -0.24], "V": [1.43, -1.43]}, "list_of_orders": [{"order": "spins opposed in half of the Ti–V pairs at 2.99 Å, none of the Ti–Ti pairs at 3.61 Å, none at 4.73 Å, half of the Ti–V pairs at 6.73 Å and none of the Ti–Ti pairs at 6.83 Å", "energy_meV_per_magnetic_atom": -26}, {"order": "the ground state's order (spins opposed in half of the Ti–V pairs at 2.99 Å, none of the Ti–Ti pairs at 3.61 Å, all at 4.73 Å, half of the Ti–V pairs at 6.73 Å and none of the Ti–Ti pairs at 6.83 Å)", "energy_meV_per_magnetic_atom": -22}, {"order": "spins opposed in half of the Ti–V pairs at 2.99 Å, none of the Ti–Ti pairs at 3.61 Å, all at 4.73 Å, half of the Ti–V pairs at 6.73 Å and all of the Ti–Ti pairs at 6.83 Å", "energy_meV_per_magnetic_atom": -16.3}, {"order": "Ti opposed to V (spins opposed in all of the Ti–V pairs at 2.99 Å, none of the Ti–Ti pairs at 3.61 Å, none at 4.73 Å, all of the Ti–V pairs at 6.73 Å and none of the Ti–Ti pairs at 6.83 Å) (0.5 μB on Ti)", "energy_meV_per_magnetic_atom": 0}]}, "structure": {"cell": {"a": 3.531, "b": 13.377, "c": 9.442}, "sites": [["Na", "4c", 0, 0.2494, 0.25], ["Ti", "4a", 0, 0, 0], ["V", "4c", 0, 0.5291, 0.25], ["S", "4c", 0, 0.9196, 0.25], ["S", "8f", 0, 0.3734, 0.5542]], "relaxed_in": "r²SCAN", "starting_structure": "a calculated one from the Open Quantum Materials Database"}, "ground_state": {"method": "r²SCAN", "program": "dft", "energy_above_hull_meV_per_atom": 153}, "notes_on_the_results": {"notes": ["By their coarse meshes of k-points, the list's energies can be several meV off.", "Spins are parallel out to 3.53 Å, and opposed in all of the V–V pairs at 4.78 Å and in all at 5.95 Å. The spins form alternating (001) layers, 4.7 Å apart.", "This is the lowest state found from 13 collinear starts. The list's distances and energies, per V, are from rougher runs with fewer k-points, on the structure relaxed from parallel spins. With the two compared states relaxed and with the full k-points, this state lies 51 meV per V below the state that parallel spins led to. The order that is lowest in the list has no final run to set against this one, so the pattern of the opposed spins is in doubt. Some spins of a parallel start turned over by themselves, so there is no relaxed parallel state to compare with. The list leaves out further states, from +0.6 up.", "In its magnetic order, a distortion shifts atoms by up to 0.06 Å, which is averaged out in the structure that is given."]}}